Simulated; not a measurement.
{"series": "Scattering at Rh(110), under a thin layer or a sheet", "what_changes": "the layer", "about": "These values are gathered from the members' own records, and the series may have further members that aren't given here. A pair of members is compared in the methods that have both. The methods disagree on it if two put it in opposite orders, each by more than any stated margin, and it's otherwise too close to tell if one is within that margin. Signs are counted likewise. A percentage is null where the mean size is within the margin. Agreement between methods doesn't show that they're right.", "quantities": [{"quantity": "drift_lost", "methods_and_checks": ["Plane-wave PAW DFT in the DFT code gave the probabilities with which the face reflects each Bloch state at the Fermi level of a half-infinite crystal into each other one. Boltzmann's equation then gave what that costs a current along the face, with the crystal's own band velocities and one mean free path for all states. Nothing is fitted. Structures were relaxed in r²SCAN (with rVV10 under a sheet), in cells about 1 nm wide, but for steps and ordered layers. A learned potential first relaxed any defects and roughness, and annealed or melted any cover that was laid at random, which may have ordered. All methods share those structures. Faces and their endings were chosen by their geometry, and not by their energies. drift_lost is 0 for a face that keeps every electron's velocity along it, and 1 for a diffuse one, and it passes 1 where electrons are turned back. One minus it is the specularity that gives a thick film the same resistivity under Fuchs' boundary condition on this crystal's own Fermi surface. That isn't the one that the free-electron formula would fit, nor the share that keeps its wavevector. The added resistivity times the thickness is for one such face on a film that is much thicker than the mean free path, and doesn't depend on that path. Both are means over the current's directions in the face, unless one is named. A point defect's cross-section is the rise in drift_lost over the flat bare face's, times the area for each defect. The atoms are frozen. Left out are roughness on scales beyond the cell, any conduction by surface states or by a covering layer itself, collisions while an electron lingers at the face, and a thin film's own quantised bands. This method missed its lab check. The main method differed from 14 measured rises in resistivity of thin single-crystal films, of 6 elemental metals, by a factor of 1.8 on average (all too low), with a guessed roughness or cover and the other face diffuse. In the one magnet it was over fourfold too low. It differed from 12 measured effects of covering or roughening a face by a factor of 2.0 on average, and on differences between one metal's covers did hardly better than predicting none. Nearly all of those measurements are from one laboratory. No compound has a firm check. Earlier calculations of scattering at faces missed too. For adsorbates in eight small cells, a cutoff of 570 eV, a thicker slab and a denser self-consistent mesh each moved drift_lost by at most 1.5%, four times the summed k-points by at most 3% (but one bare face's by 7%), and a deeper and finer relaxation by at most 6%. Cells 1.5 times as wide moved it by at most 3% for four rough faces and by +13% for an oxidised one, and raised four lone adsorbates' cross-sections by 0 to 23%. A smearing of 0.2 eV can itself change a face's reflections. Quantum wave packets, in tight-binding models fitted to DFT, were run on wide unrelaxed films 4 to 10 nm thick, with a lifetime of 15 fs. Their rise over the bulk's resistivity was the following multiple of this model's for the same finite film: 1.07 to 1.4 for rough Cu(111) and Cu(100), 1.4 to 1.6 for rough Rh(111), 1.6 to 2.4 for rough Mo(100), 0.8 to 0.9 for flat Cu(111), 1.2 to 1.3 for flat Rh(111), and 1.6 to 1.9 for flat Mo(100). On flat Cu(100) they gave a rise of 2 to 4%, where this model gives under 0.5%."], "members": [{"member": "flat and bare", "r²SCAN": 0.507, "PBEsol": 0.481, "LAK": 0.523}, {"member": "a thin quenched layer of Al2O3", "r²SCAN": 0.746, "PBEsol": 0.736, "LAK": 0.756}, {"member": "a thin quenched layer of Rh2O3", "note": "Its two samples' drift_lost differs by 0.05.", "r²SCAN": 0.901, "PBEsol": 0.885, "LAK": 0.917}, {"member": "a thin quenched layer of SiO2"}, {"member": "a thin quenched layer of TiN"}]}]}